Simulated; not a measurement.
{"formula": "GaPSe2S2", "space_group": "P222", "property": "refractive index and optical absorption", "method": {"name": "r²SCAN+rVV10 by independent particles, moved to HSE06's gap, without excitons, local fields, phonons or spin–orbit coupling", "program": "dft", "known_error": "In our tests on 54 crystals with direct gaps over 1.2 eV, it missed the refractive index measured below the gap by 3% on average, while Abbe numbers were about a quarter too high, and absorption near the edge was often only half the measured."}, "notes": ["Local fields would lower the index and the absorption most for light polarised perpendicular to its chains.", "The onsets share the error of HSE06's gap. In our tests on 150 semiconductors to which it gave 1 to 4 eV, HSE06 missed the measured gap by 0.3 eV on average, and was up to about 1 eV too narrow in ionic ones.", "Coordinates of k are in the reciprocal axes of the conventional cell.", "The remaining notes are on the crystal's structure and ground state.", "The gap in r²SCAN+rVV10 is typically 20 to 30% too narrow, by our tests."], "structure": {"cell": {"a": 5.777, "b": 6.03, "c": 9.221}, "sites": [["Ga", "1a", 0, 0, 0], ["Ga", "1f", 0.5, 0, 0.5], ["P", "1b", 0.5, 0, 0], ["P", "1h", 0.5, 0.5, 0.5], ["Se", "4u", 0.2748, 0.2729, 0.3729], ["S", "4u", 0.2764, 0.1969, 0.8806]], "relaxed_in": "r²SCAN+rVV10", "starting_structure": "a calculated one, made by putting other elements into a structure from the Materials Project or the Crystallography Open Database and relaxing it with the learned potential PET-OMat"}, "values": {"refractive_index_at_long_wavelengths": 2.28, "electronic_permittivity": 5.18, "refractive_index_at_589_nm": 2.39, "refractive_index_at_589_nm_by_polarisation": {"along a": 2.43, "along b": 2.46, "along c": 2.29}, "birefringence_at_long_wavelengths": 0.154, "birefringence_at_589_nm": 0.164, "abbe_number": 13, "onset_of_direct_absorption_at_1_per_μm_eV": 2.91, "onset_above_band_gap_eV": 0.35, "onset_of_direct_absorption_at_10_per_μm_eV": 3.77, "direct_absorption_at_589_nm_per_μm": 0, "efficiency_of_an_ideal_solar_cell_0.5_μm_thick_by_direct_absorption_percent": 4.7}, "ground_state": {"method": "r²SCAN+rVV10", "program": "dft", "energy_above_hull_meV_per_atom": 54, "magnetic_order": "none"}, "notes_on_the_results": {"notes": ["Every transition is moved up by 0.70 eV, which makes the least direct gap 2.82 eV, as in HSE06. The band gap in HSE06 is 2.57 eV, and without phonons nothing is absorbed between the two.", "The transition across r²SCAN+rVV10's least direct gap, at the zone-boundary point k = (0.5, 0, 0), is weak: its Kane energy 2|p|²/m is 0.04 eV, as a mean over polarisations (0.00 along a, 0.11 along b and 0.00 along c). The first transition at that point whose mean Kane energy is 1 eV or more lies 2.13 eV higher.", "Some polarisation reaches 1 per μm at 2.86 eV, and at 3.12 eV all of them do, a spread of 0.26 eV. By axis, it is first reached at 2.95 eV along a, 3.12 eV along b and 2.86 eV along c. In between, the strongest absorption falls back to 1.9 per μm, at 3.07 eV.", "Up to 10 eV, the mean ε₂, smoothed by 0.1 eV, has peaks of 7.0 at 5.7 eV, 8.3 at 7.7 eV and 7.7 at 9.0 eV.", "Sunlight (AM1.5G) offers 5.4 mA/cm² above the band gap of 2.57 eV, of which a film 500 nm thick on a mirror, with no reflection at its front, absorbs 2.3 by direct transitions. With only the radiative loss of a perfect absorber with that gap, a film's efficiency would be 4.7%."]}, "run_times": {"this_property": ["HSE06 single point with band energies (12 atoms, 32 k-points, bands at 1 k-point): 21 s on 16 vCPUs (AMD EPYC).", "r²SCAN+rVV10 single point with independent-particle optics (12 atoms, 75 k-points, 120 bands, k·p interpolation between the k-points): 37 s on 4 vCPUs (AMD EPYC).", "r²SCAN+rVV10 single point with independent-particle optics (12 atoms, 75 k-points, 1 k-point for the optics, 22 empty bands): 31 s on 4 vCPUs (AMD EPYC).", "Together these used 10 vCPU-minutes."]}}